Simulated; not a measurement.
{"formula": "BaMnSi", "space_group": "P4/nmm", "property": "magnetic ground state among collinear orders", "method": {"name": "r²SCAN+rVV10", "program": "dft", "known_error": "On metals of V to Ni other than oxides and halides in our tests, it told rightly whether a magnet has a net moment or is an antiferromagnet in 82 of 96, made strong magnets' net moments 14% too large on average, and gave moments to 13 of 22 that have no magnetic order. Its competing phases and elements may have used any of our builds. Put on one zero, their energies agreed within 0.13 meV per atom in nine of ten, but about one magnetic run in fifty ended in another state."}, "notes": ["The moments are spins alone, and a site's is that within a sphere whose radius is about 0.4 of its atom's shortest bond.", "Plain r²SCAN's moments in the antiferromagnetic metals that we tested were about right where the measured ones are large, but 1 to 2 μB too high where those are about 2 μB or less. Plain r²SCAN also gives moments, small or large, to many metals that have no magnetic order.", "r²SCAN's large moments on Mn made several metals' volumes over 5% too large in our tests."], "caution": "Some of these results are doubtful; see the notes after them.", "structure": {"origin_choice": 2, "cell": {"a": 4.41, "c": 7.863}, "sites": [["Ba", "2c", 0.25, 0.25, 0.3307], ["Mn", "2a", 0.75, 0.25, 0], ["Si", "2c", 0.25, 0.25, 0.8229]], "relaxed_in": "r²SCAN+rVV10", "starting_structure": "a calculated one from the Alexandria database"}, "values": {"magnetic_order": "antiferromagnetic", "kind_of_order_is_decided_in_this_method": true, "net_moment_μB_per_formula_unit": 0.0, "site_moments_μB": {"Mn": [3.91, -3.91]}, "list_of_orders": [{"order": "the ground state's order (spins opposed in all of the Mn–Mn pairs at 3.12 Å, none at 4.41 Å and all at 7.86 Å)", "energy_meV_per_magnetic_atom": -245}, {"order": "spins opposed in all of the Mn–Mn pairs at 3.12 Å, none at 4.41 Å and half at 7.86 Å", "energy_meV_per_magnetic_atom": -241}, {"order": "spins opposed in all of the Mn–Mn pairs at 3.12 Å, none at 4.41 Å and none at 7.86 Å", "energy_meV_per_magnetic_atom": -234}, {"order": "spins opposed in half of the Mn–Mn pairs at 3.12 Å, all at 4.41 Å and all at 7.86 Å", "energy_meV_per_magnetic_atom": -143}, {"order": "parallel spins", "energy_meV_per_magnetic_atom": 0}]}, "ground_state": {"method": "r²SCAN+rVV10", "program": "dft", "energy_above_hull_meV_per_atom": 0}, "notes_on_the_results": {"notes": ["By their coarse meshes of k-points, the list's energies can be several meV off.", "The crystal's relaxation moved far from the starting structure.", "The crystal's strongest bonds, judged by their lengths, formed layers before its relaxation, and now form a three-dimensional network.", "Spins are opposed in all of the Mn–Mn pairs at 3.12 Å and in none at 4.41 Å.", "This is the lowest state found from 21 collinear starts. The list's distances and energies, per Mn, are from rougher runs with fewer k-points, on one structure close to the final one. With the two compared states relaxed and with the full k-points, this state lies 232 meV per Mn below parallel spins. The list leaves out further states, from −139 up."]}}